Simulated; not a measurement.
{"formula": "CdGeAsP", "space_group": "I2_12_12_1", "property": "surface energy and band edges", "of": {"face": "(0 1 1)", "terminations": ["half a plane of As, with Cd at 0.60 Å beneath it as cut", "half a plane of As, with Cd at 0.61 Å beneath it as cut"]}, "method": {"name": "r²SCAN on a slab, with HSE06 for the band edges that are marked so", "program": "dft", "known_error": "In our tests on ten faces, ionisation energies were on average 0.4 eV off in HSE06 and 0.8 in r²SCAN, and up to 1.1 and 1.7 too low (MgO), and seven faces' affinities 0.3 and 0.4 eV off on average, and up to 0.9 and 1.2; the surface energy is untested."}, "notes": ["The band edges are the crystal's own, and leave out the face's states in the gap, which either side may hold.", "The cut leaves half of one plane on each side, and a face that ends in a whole plane can have very different values.", "The cut breaks 5.5 Cd–P (2.58 Å), 2.7 Cd–As (2.63 Å) and 2.7 Ge–As (2.43 Å) bonds per nm², for the two new faces together.", "The slab's two sides differ, so its energy and stress are their means, and any pair of numbers is in the order of the terminations.", "The slab is bare and stoichiometric. A learned potential (PET-OMat) chose its cut and starting positions, from which r²SCAN relaxed it, with its middle held. A reconstruction may have been missed."], "caution": "Some of these results are doubtful; see the notes after them.", "structure": {"cell": {"a": 5.821, "b": 5.907, "c": 11.077}, "sites": [["Cd", "4c", 0, 0.25, 0.1162], ["Ge", "4c", 0, 0.25, 0.622], ["As", "4a", 0.2748, 0, 0.25], ["P", "4b", 0.25, 0.5369, 0]], "relaxed_in": "r²SCAN", "starting_structure": "a calculated one from the Materials Project", "slab": {"atoms": 64, "thickness_A": 20.8, "surface_cell": {"a": 6.92, "b": 10.75, "gamma": 79.2}}}, "values": {"mean_surface_energy_J_per_m2": 0.7, "ionisation_energy_eV": [4.62, 4.64], "electron_affinity_eV": [3.95, 3.96], "ionisation_energy_hse06_eV": [4.78, 4.79], "electron_affinity_hse06_eV": [3.73, 3.74], "empty_surface_states_below_conduction_bottom_eV": 0.3, "mean_tensile_surface_stress_averaged_over_directions_N_per_m": 2.1, "outer_atoms_move_out_from_slab_middle_A": [{"As": -0.3}, {"As": -0.32}]}, "ground_state": {"method": "r²SCAN", "program": "dft", "energy_above_hull_meV_per_atom": 6, "magnetic_order": "none"}, "notes_on_the_results": {"notes": ["Relaxing forms new As–P bonds of 2.41 Å.", "It moves As atoms by up to 1.3 Å, so the values are of a face that has rearranged, and may no longer end as it was cut.", "Another cut of this face, which the learned potential puts about as low or lower, wasn't calculated to the end or failed a check.", "The remaining notes are on the crystal's structure and ground state.", "At its size, the gap in r²SCAN is typically 20 to 40% too narrow, by our tests, and can be under half the real one."]}, "run_times": {"this_property": ["The learned potential PET-OMat, first guess at the structure, which DFT may not use (8 atoms): 11 s on 4 vCPUs (Intel Xeon).", "The learned potential PET-OMat, screening and relaxations of candidate slabs, 4 runs (at most 128 atoms): from 55 s (1 face) to 5.6 min (14 faces) on 16 vCPUs, summing to 8.7 min.", "r²SCAN single point, 25 runs: from 20 s (16 atoms, 112 k-points) to 3.9 min (64 atoms, 48 k-points, cell with vacuum) on 16 vCPUs (AMD EPYC), summing to 30 min.", "r²SCAN single point, 4 runs: from 16 s (8 atoms, 175 k-points) to 45 s (16 atoms, 105 k-points) on 4 vCPUs (AMD EPYC), summing to 2.1 min.", "r²SCAN relaxation in a fixed cell, 8 runs (cell with vacuum): from 37 s (24 atoms, 16 k-points, 6 steps) to 3.4 min (64 atoms, 12 k-points, 8 steps) on 16 vCPUs (AMD EPYC), summing to 13 min.", "r²SCAN single point with band energies, 4 runs (cell with vacuum): from 1.7 min (40 atoms, 25 k-points, bands at 20 k-points) to 3.1 min (64 atoms, 15 k-points, bands at 17 k-points) on 16 vCPUs (AMD EPYC), summing to 9.9 min.", "r²SCAN single point with band energies, 2 runs (8 atoms, bands at 1 k-point): 8 s (75 k-points) and 11 s (5×5×5 k-mesh) on 4 vCPUs (AMD EPYC).", "HSE06 single point with band energies (8 atoms, 75 k-points, bands at 3 k-points): 33 s on 16 vCPUs (AMD EPYC).", "HSE06 single point, 3 runs (cell with vacuum): from 7.5 min (24 atoms, 9 k-points) to 93 min (48 atoms, 6 k-points) on 16 vCPUs (AMD EPYC), summing to 2.8 h.", "Together these used 61 vCPU-hours.", "These runs were for 6 cuts of its faces together."]}}